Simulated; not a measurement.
{"fragment": "Si2Cl6", "formula": "Si2Cl6", "face": "NiSi₂(111)", "about": "Part of a network of reactions for the thermal atomic layer deposition of NiSi2 on itself. The slab was cut from the crystal at rev-vdW-DF2's lattice (a = 5.437 Å), and is 10.9 Å thick, with its lowest 50% of atoms held and Si outermost. In rev-vdW-DF2 it had the lowest surface energy of 18 endings of 9 low-index faces that aren't polar, each in its smallest cell, at chemical potentials midway between those of the film's equilibria with its two neighbouring solids. In rev-vdW-DF2's tests of this slab with Cl, CO and an adatom, a finer k-mesh than the energies' moved an energy of adsorption by up to 0.02 eV (2.5%), a wider cell (where the site was the same) by 0.009 eV (1.1%), and more held layers by 0.01 eV (1.2%), where the percentages are of those energies' mean size.", "method": "Plane-wave PAW DFT. rev-vdW-DF2 made the structures and vibrations, from starts that learned potentials proposed, and r²SCAN+rVV10, optB88-vdW and RPBE are single points on those structures. optB88-vdW is close kin to rev-vdW-DF2, so their agreement shows little, and RPBE has no dispersion, so it binds large fragments too weakly. A star marks what is adsorbed. Each fragment is alone in its cell on a clean face, where a film that grows is crowded and rough. Energies are electronic, with no zero-point energy unless they say so. The slab is Ni36Si72, with its lowest 54 atoms held, in a cell of 1.15 nm² by 30 Å, with a dipole correction. Its k-mesh is 2×2 shifted for structures and 3×3 shifted for energies, which are extrapolated from a Gaussian smearing of 0.2 eV. Each energy had a search for lower electronic states. rev-vdW-DF2's also tested for a magnet, and the other methods have spin only where it found one. Free molecules and solids were relaxed in rev-vdW-DF2 too, in cells and meshes of their own, and each method has one cutoff for them and the slab. Atoms count as bonded within 1.22 times the sum of their covalent radii plus 0.1 Å, and hollows of different stacking aren't told apart. Wavenumbers are with the slab held still, so by the reduced mass the stretch of a bond to one of its atoms is too low, by up to about half where that atom is much the lighter.", "search": "The learned potential PET-MAD relaxed 112 starts, which were made by bringing the free molecule down onto the face, so a form that lies behind a barrier isn't among them. It then tried 96 changes to the lowest. Another learned potential relaxed 144 more starts. DFT relaxed 5 of the proposed structures.", "known_errors": ["Against 9 binding energies of H, O and small molecules on Ru, Rh and Ir, derived from measurements, the mean absolute error was 0.33 eV (29% of the mean size) in rev-vdW-DF2, 0.49 (43%) in r²SCAN+rVV10, 0.33 (29%) in optB88-vdW and 0.29 (25%) in RPBE. In rev-vdW-DF2, all of them were too strong. RPBE's error is mostly that of NH₃ and two alkanes, which it binds too weakly or not at all. In rev-vdW-DF2, 7 differences between them of over 0.2 eV (0.61 on average) were 25% off, and 100% had the right sign. So rev-vdW-DF2 missed our pass mark (0.2 eV and 25%, with differences under 50% off and 85% right in sign). Trends between faces are barely tested. No measured case had a halogen, a precursor or a large ligand, or was on Mo or a compound.", "A random 75 early fragments were searched again, about three times as hard and from another seed. In rev-vdW-DF2 that found a state over 0.1 eV lower (3% of a mean formation energy) in 6 of them, by at most 0.8 eV. The larger ones among them had had about 50 to 65 starts on PET-MAD, where later ones have 112."], "adsorption_energy_eV": {"reaction": "Si2Cl6(g) → Si2Cl6*", "rev-vdW-DF2": -0.49, "r²SCAN+rVV10": -0.51, "optB88-vdW": -0.65, "RPBE": 0.38, "range": "1.03 eV, 203% of their mean size (0.16 eV without RPBE)", "signs": "differ, but only by RPBE's"}, "formation_energy_eV": {"reaction": "6 HCl(g) + 2 SiH4(g) → Si2Cl6* + 7 H2(g)", "rev-vdW-DF2": -5.24, "r²SCAN+rVV10": -5.43, "optB88-vdW": -5.57, "RPBE": -3.64, "range": "1.93 eV, 39% of their mean size (0.33 eV without RPBE)", "signs": "agree"}, "desorption": {"about": "Whole, by detailed balance with an ideal gas, assuming that every collision sticks with no barrier, on 15 sites a nm². It may react sooner. The adsorbate's atoms vibrate harmonically on a rigid slab, with imaginary modes and those under 50 cm⁻¹ raised to that, which understates the entropy of what is loosely bound.", "°C": [200, 300, 400], "rev-vdW-DF2_zero_point_change_on_adsorbing_eV": 0.02, "free_energy_of_adsorption_at_10_Pa_eV": {"rev-vdW-DF2": [0.82, 1.08, 1.33], "r²SCAN+rVV10": [0.8, 1.06, 1.32], "optB88-vdW": [0.66, 0.92, 1.17]}, "log10_rate_constant_per_s": {"rev-vdW-DF2": [12.4, 13.1, 13.6], "r²SCAN+rVV10": [12.2, 13.0, 13.5], "optB88-vdW": [10.7, 11.7, 12.4], "range": [1.7, 1.4, 1.2]}, "unbound_at_this_structure_or_too_weakly_bound_for_a_rate_in": ["RPBE"]}, "in_rev-vdW-DF2": {"bonded": "no bond to the slab", "bonds_to_the_slab_Å": "none, and the nearest contact is 3.56 Å", "own_bonds_Å": {"Cl1–Si2": 2.05, "Si2–Cl3": 2.05, "Si2–Cl4": 2.05, "Si2–Si5": 2.36, "Si5–Cl6": 2.05, "Si5–Cl7": 2.05, "Si5–Cl8": 2.05}, "bader_charge_e": -0.07, "bader_charges_e": {"Cl1": -0.72, "Si2": 2.15, "Cl3": -0.74, "Cl4": -0.73, "Si5": 2.14, "Cl6": -0.71, "Cl7": -0.73, "Cl8": -0.73}, "work_function_eV": {"clean": 4.74, "with_it": 4.63}, "largest_move_of_a_slab_atom_Å": 0.01, "wavenumbers_cm-1": "8 10 16 27 28 33 35 75 77 114 115 128 163 166 196 198 225 326 429 558 561 566 581 585", "poses_and_their_eV_above_it_on_the_structures_mesh": [["no bond to the slab", 0.0], ["no bond to the slab", 0.02]], "structure_Å": "Cl1 0.00 0.00 6.12; Si2 -0.69 0.30 4.22; Cl3 0.85 1.04 3.07; Cl4 -1.32 -1.49 3.44; Si5 -2.48 1.84 4.25; Cl6 -3.16 2.06 6.17; Cl7 -4.00 1.14 3.07; Cl8 -1.85 3.67 3.55"}, "run_times": ["a search for a fragment's poses with the learned potential PET-MAD (116 atoms): 543 s on 16 vCPUs (Intel Xeon).", "relaxations with a learned potential, and not DFT (116 atoms): 16 s on one shared H100.", "rev-vdW-DF2 relaxation of a slab, 6 runs (108 to 116 atoms): 33 to 377 s each on 16 vCPUs (AMD EPYC, Intel Xeon).", "rev-vdW-DF2 single point on a slab, with a search for lower electronic states, 3 runs (108 to 116 atoms): 26 to 537 s each on 16 vCPUs (AMD EPYC).", "r²SCAN+rVV10 single point on a slab, with a search for lower electronic states, 2 runs (108 to 116 atoms): 154 to 217 s each on 16 vCPUs (AMD EPYC, Intel Xeon).", "optB88-vdW single point on a slab, with a search for lower electronic states, 2 runs (108 to 116 atoms): 47 to 117 s each on 16 vCPUs (AMD EPYC).", "RPBE single point on a slab, with a search for lower electronic states, 2 runs (108 to 116 atoms): 34 to 67 s each on 16 vCPUs (AMD EPYC).", "rev-vdW-DF2 force constants of an adsorbate by finite differences in the DFT code, 2 runs (116 atoms): 520 to 701 s each on 16 vCPUs (AMD EPYC)."]}